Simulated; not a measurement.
{"formula": "Na2MnGe2Se6", "space_group": "I4/mcm", "property": "lattice thermal conductivity", "of": {"temperature_K": 300}, "method": {"name": "the phonons' Boltzmann equation with three-phonon, four-phonon and isotope scattering but none by spins, and wave-like tunnelling between branches, on forces from r²SCAN+rVV10", "program": "The DFT code, phono3py 4.13 and FourPhonon 1.3, with our own scripts for the force constants", "known_error": "In our test of r²SCAN near 300 K on 7 crystals with such strongly damped phonons, it was typically a factor of 1.4 from the measured value, and mostly too low. None of those was a metal or a magnet, or held hydrogen."}, "notes": ["The conductivity is a mean over directions, for the perfect lattice as it is at 0 K, whether or not that survives to this temperature.", "The force constants were fitted to the forces in 32 randomly displaced supercells, with Born charges found by perturbation theory with PBEsol+U, on the crystal as relaxed in that, with a U of 3.9 eV on Mn.", "The forces are those of the antiferromagnetic state that was calculated, at 0 K. Heat that the spins carry is left out, and so is their scattering of phonons. That scattering would lower the lattice's part, above all where the spins are disordered. In our test at 300 K, MnF₂, MnO and MnTe, and NiO and Fe₂O₃ with a U, came out at 0.7 to 1.4 times their measured conductivities, but Cr₂O₃ at 3.4 times.", "The strongest bonds set the cubic forces' share, which says little of a loosely held atom.", "The carriers' medians are weighted by the heat that each mode carries, and that of the free path needn't be the product of the other two. These medians follow whichever modes still carry the heat, so more scattering can raise them.", "The carriers' speed along a direction is only its part that way, and the figures that name no direction are of the mean.", "Branches are counted from the lowest at each wavevector.", "The phonons' mesh has 294 wavevectors, and a listed mode's share of the heat is that of all its equivalent wavevectors together. The modes nearest Γ also stand for the longer waves that the mesh misses, so their shares, and those of the lowest frequencies, depend on the mesh. The four-phonon rates are sampled at random, so the lifetime and share of a mode that is scattered mostly that way can be far off.", "Tunnelling between branches is in the conductivity, and is left out of the shares of the heat and of the medians.", "An element's sites are numbered in the order in which the structure lists them.", "The heat capacity and the diffusivity too are the vibrations' alone.", "Wavevectors q are in the reciprocal axes of the conventional cell.", "The remaining notes are on the crystal's structure and ground state.", "Without a U, the gap in r²SCAN+rVV10 of a compound with moments on an open d shell can be several times too narrow.", "r²SCAN+rVV10 can choose the wrong magnetic order, or give one to a crystal that really has none."], "caution": "Some of these results are doubtful; see the notes after them.", "values": {"conductivity_W_per_m_K": 0.97, "conductivity_by_axis_W_per_m_K": {"a": 0.72, "b": 0.72, "c": 1.5}, "isotopically_pure_conductivity_W_per_m_K": 0.99, "conductivity_in_100_nm_grains_W_per_m_K": 0.79, "conductivity_by_axis_within_one_100_nm_grain_W_per_m_K": {"a": 0.6, "b": 0.6, "c": 1.2}, "frequency_below_which_heat_is_carried_in_100_nm_grains_cm-1": {"50%": 32, "90%": 118}, "percent_of_heat_by_the_lowest_three_branches_in_100_nm_grains": 54, "lattice_thermal_diffusivity_mm2_per_s": 0.64, "isochoric_heat_capacity_MJ_per_m3_K": 1.52, "heat_carriers": {"median_free_path_nm": 19, "median_speed_km_per_s": 1.7, "median_lifetime_ps": 8.8, "percent_of_heat_capacity_that_carries_half_the_heat": 0.78}, "heat_carriers_along_the_best_direction": {"median_speed_km_per_s": 1.8, "median_lifetime_ps": 8.8, "percent_of_heat_capacity_that_carries_half_the_heat": 0.39}, "heat_carriers_along_the_worst_direction": {"median_speed_km_per_s": 1.3, "median_lifetime_ps": 8.8, "percent_of_heat_capacity_that_carries_half_the_heat": 0.39}, "frequency_below_which_heat_is_carried_cm-1": {"50%": 27, "90%": 106}, "percent_of_heat_by_frequency_cm-1": {"0 to 20": 26, "20 to 40": 38, "40 to 60": 13, "60 to 80": 3, "80 to 100": 6, "100 to 120": 5, "120 to 140": 3, "140 to 160": 1, "over 160": 4}, "percent_of_heat_by_branch": {"1": 21, "2": 23, "3": 18, "4": 2, "5": 2, "6": 5, "7 to 66": 29}, "modes_that_carry_the_most_heat": [{"branch": 3, "at": "q = (0, 0, 1/3)", "equivalent_wavevectors": 2, "frequency_cm-1": 25, "speed_km_per_s": 4.1, "lifetime_ps": 34, "percent_of_heat": 6.3}, {"branch": 1, "at": "q = (1/7, 0, 0)", "equivalent_wavevectors": 4, "frequency_cm-1": 8, "speed_km_per_s": 1.4, "lifetime_ps": 89, "percent_of_heat": 4.1}, {"branch": 3, "at": "q = (1/7, 0, 1/3)", "equivalent_wavevectors": 8, "frequency_cm-1": 26, "speed_km_per_s": 3.4, "lifetime_ps": 9.1, "percent_of_heat": 4.0}, {"branch": 2, "at": "q = (1/7, 0, 1/3)", "equivalent_wavevectors": 8, "frequency_cm-1": 17, "speed_km_per_s": 2.0, "lifetime_ps": 24, "percent_of_heat": 3.8}, {"branch": 2, "at": "q = (2/7, 1/7, 1/3)", "equivalent_wavevectors": 16, "frequency_cm-1": 28, "speed_km_per_s": 2.2, "lifetime_ps": 8.8, "percent_of_heat": 2.6}, {"branch": 3, "at": "q = (1/7, 0, 0)", "equivalent_wavevectors": 4, "frequency_cm-1": 16, "speed_km_per_s": 2.5, "lifetime_ps": 17, "percent_of_heat": 2.6}, {"branch": 2, "at": "q = (1/7, 1/7, 1/3)", "equivalent_wavevectors": 8, "frequency_cm-1": 23, "speed_km_per_s": 2.2, "lifetime_ps": 15, "percent_of_heat": 2.4}, {"branch": 1, "at": "q = (1/7, 0, 1/3)", "equivalent_wavevectors": 8, "frequency_cm-1": 14, "speed_km_per_s": 1.7, "lifetime_ps": 20, "percent_of_heat": 2.3}], "heat_capacity_weighted_anharmonic_linewidth_percent_of_frequency": 4.6, "that_linewidth_without_four_phonon_scattering_percent": 3.0, "cubic_forces_at_classical_thermal_displacements_percent_of_harmonic": 20, "four_phonon_percent_of_heat_carrying_phonons_scattering": 25, "tunnelling_percent_of_conductivity": 18}, "structure": {"cell": {"a": 7.745, "c": 18.98}, "sites": [["Na", "8f", 0, 0, 0.1116], ["Mn", "4b", 0, 0.5, 0.25], ["Ge", "8g", 0, 0.5, 0.0848], ["Se", "8h", 0.1639, 0.6639, 0], ["Se", "16l", 0.1712, 0.6712, 0.3411]], "relaxed_in": "r²SCAN+rVV10", "starting_structure": "a measured one from the Crystallography Open Database"}, "ground_state": {"method": "r²SCAN+rVV10", "program": "dft", "energy_above_hull_meV_per_atom": 6, "magnetic_order": "antiferromagnetic"}, "notes_on_the_results": {"notes": ["The conductivity would be 35% higher without four-phonon scattering, and unchanged in the relaxation-time approximation.", "Our own correction for the longest sound waves, which phono3py's mesh samples poorly, gives 12% of the conductivity.", "The grains' walls are taken to scatter every phonon. The conductivity in grains includes 0.18 W/(m K) of tunnelling, which was calculated again with the walls' scattering added to the modes' widths. The values by axis within one grain include tunnelling.", "Tunnelling isn't calculated again for the mean values without four-phonon scattering and with one isotope of each element, but is held at 0.18 W/(m K).", "By the fitted force constants, the lowest optical mode at Γ is 36 cm⁻¹, moving the atoms mostly perpendicular to c, with 70% of its kinetic energy on Se (57% on Se2 and 13% on Se1), 15% on Na and 13% on Ge; and the lowest mode of the waves that double the cell, at the zone-boundary point q = (0, 0, 1), is 18 cm⁻¹, moving the atoms mostly perpendicular to c, with 68% of its kinetic energy on Se (37% on Se2 and 31% on Se1) and 24% on Ge. Under 40 cm⁻¹ the fit can be off by tens of cm⁻¹, and can hide a weak instability. A mode can be low because its atoms are heavy, so these shares needn't show which atom is held most loosely.", "At 300 K its phonons are strongly damped. Heat then also shifts their frequencies, which is left out, and can change the value by a third or more.", "A separate calculation of its harmonic spectrum, by frozen waves, found no imaginary mode at its own wavevectors."]}, "run_times": {"this_property": ["Drawing of randomly displaced supercells: 5 s on 4 vCPUs (Intel Xeon).", "r²SCAN+rVV10 single point, 34 runs (spin-polarised): from 53 s (132 atoms, 2 k-points) to 4.5 min (176 atoms, 2 k-points) on 16 vCPUs, summing to 80 min.", "r²SCAN+rVV10 single point, 2 runs (220 atoms, 2×2×2 k-mesh, spin-polarised): 4.0 to 5.9 min each on 32 vCPUs (Intel Xeon).", "PBEsol+U single point, 2 runs (44 atoms, spin-polarised): 17 s (18 k-points) and 20 s (32 k-points) on 16 vCPUs (AMD EPYC).", "PBEsol+U relaxation (44 atoms, 18 k-points, spin-polarised, 5 steps): 37 s on 16 vCPUs (AMD EPYC).", "PBEsol+U single point with band energies, 2 runs (44 atoms, 32 k-points, spin-polarised): 35 s (bands at 13 k-points) and 40 s (bands at 15 k-points) on 16 vCPUs (AMD EPYC).", "PBEsol+U DFPT permittivity and Born charges with their ground state (44 atoms, 16 k-points, further k-points of its own for the field's response, spin-polarised): 3.4 min on 16 vCPUs (AMD EPYC).", "phono3py and FourPhonon, phonon Boltzmann transport with three-phonon scattering and randomly sampled four-phonon processes, after a fit of force constants to given forces (22 atoms, 294 three-phonon q-points): 5.4 min on 16 vCPUs (AMD EPYC).", "Together these used 30 vCPU-hours."]}}